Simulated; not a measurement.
{"formula": "V2Ni9Sb", "space_group": "P4/mmm", "property": "plasma frequency and Fermi velocity", "method": {"name": "r²SCAN", "program": "The DFT code and BoltzTraP2 26.3.1", "known_error": "In our tests on 28 metals, its plasma frequencies missed the measured ones by 13% in the median and were mostly too high, most of all in the magnets Fe and FeSn, at 1.7 and 2.6 times the measured."}, "notes": ["BoltzTraP2 interpolated the bands from 495 irreducible k-points. The sums over the Fermi surface are at 300 K, without spin–orbit coupling. The plasma frequency is Drude's, unscreened. All electrons are taken to have one mean free path λ, which isn't calculated. Correlations that make electrons heavier are left out.", "These are the figures of the magnetic order that is given, and can change much with that order."], "caution": "The crystal's structure or ground state is in some doubt; see the notes after the results.", "values": {"plasma_frequency_eV": 2.05, "rms_fermi_velocity_1e5_m_per_s": 1.54, "resistivity_times_mean_free_path_1e-16_ohm_m2": 19.9, "lowest_plasma_frequency_eV": 1.42, "highest_plasma_frequency_eV": 2.3, "resistivity_times_mean_free_path_along_best_axis_1e-16_ohm_m2": 15.8, "resistivity_times_mean_free_path_along_worst_axis_1e-16_ohm_m2": 41.3}, "structure": {"cell": {"a": 3.583, "c": 10.747}, "sites": [["V", "2g", 0, 0, 0.3364], ["Ni", "1c", 0.5, 0.5, 0], ["Ni", "2e", 0, 0.5, 0.5], ["Ni", "2h", 0.5, 0.5, 0.3411], ["Ni", "4i", 0, 0.5, 0.1824], ["Sb", "1a", 0, 0, 0]], "relaxed_in": "r²SCAN", "starting_structure": "a calculated one from the Alexandria database"}, "ground_state": {"method": "r²SCAN", "program": "dft", "energy_above_hull_meV_per_atom": 49, "magnetic_order": "antiferromagnetic"}, "notes_on_the_results": {"notes": ["The plasma frequency is 2.30 eV in the ab plane and 1.42 along c, with a root mean square of 2.05. On their own k-mesh, these sums have 0.78 states per eV and atom at the Fermi level.", "The resistivity times λ is 15.8 × 10⁻¹⁶ Ω m² in the ab plane and 41.3 along c, with a harmonic mean of 19.9.", "The remaining notes are on the crystal's structure and ground state.", "DFT often gives a metal weak moments that the real one lacks, so this one's may not be real."]}, "run_times": {"this_property": ["r²SCAN single point with band energies, 12 runs (24 atoms, 300 k-points, spin-polarised): from 46 s (bands at 40 k-points) to 1.9 min (bands at 160 k-points) on 16 vCPUs (AMD EPYC), summing to 18 min.", "BoltzTraP2, band interpolation and Boltzmann transport, 4 runs (24 atoms, 30 bands): from 8 s (40 irreducible k-points) to 9 s (495 irreducible k-points) on 4 vCPUs (Intel Xeon), summing to 33 s.", "Together these used 4.9 vCPU-hours."]}}